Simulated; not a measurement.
{"formula": "ZnTa2O6", "space_group": "Pbcn", "property": "Seebeck coefficient against doping and temperature", "of": {"carriers": "electrons"}, "method": {"name": "Boltzmann equation at a constant relaxation time, on r²SCAN's bands with spin–orbit coupling", "program": "The DFT code and BoltzTraP2 26.3.1", "known_error": "In our only tests with gaps over 1 eV in r²SCAN, on three oxides and TiCoSb, whose gaps reach 2.2 eV, it fell short of all 14 measured coefficients, typically by a third. Our checks add no k-points between the lines that a note describes, so a value can occasionally be off by several times what they show, above all where many bands cross near an edge, as in a supercell."}, "notes": ["Each mass is that of one parabolic band with as many electrons and the same conductivity or Seebeck coefficient.", "While one sign of carrier conducts, the coefficient depends on how the relaxation time changes with energy, and not on its length. The second set of values has scattering in proportion to the density of states, which in doped crystals missed measurements by more, nearly always falling short, and sometimes had the wrong sign.", "The highest power factor is sought among the dopings of 10¹⁷ to 10²¹ per cm³ that give the coefficient the carriers' own sign, and leave the Fermi level within 0.5 eV of the gap.", "Doping only moves the Fermi level in the static crystal's bands, which is crude at 10²¹ per cm³. Phonon drag and polarons are left out, and whether the crystal can be so doped or so heated isn't calculated.", "The remaining notes are on the crystal's structure and ground state.", "In a wide-gap oxide of Ti, V, Nb, Ta, Mo or W, the gap in r²SCAN is typically 0 to 15% below the measured edge of absorption, by our tests."], "caution": "Some of these results are doubtful; see the notes after them.", "values": {"net_doping_per_cm3": [1e+18, 1e+19, 1e+20, 1e+21], "seebeck_coefficient_microvolt_per_K": {"300 K": [-617, -419, -224, -65], "600 K": [-696, -498, -301, -123], "900 K": [-745, -547, -349, -162]}, "seebeck_coefficient_with_scattering_by_density_of_states_microvolt_per_K": {"300 K": [-600, -402, -207, -26], "600 K": [-661, -462, -265, -75], "900 K": [-700, -502, -304, -113]}, "seebeck_coefficient_by_axis_microvolt_per_K": {"a": {"300 K": [-620, -422, -228, -72], "600 K": [-701, -502, -306, -125], "900 K": [-744, -546, -349, -158]}, "b": {"300 K": [null, null, null, null], "600 K": [null, null, null, null], "900 K": [-908, -710, -512, -312]}, "c": {"300 K": [-607, -409, -214, -38], "600 K": [-680, -482, -286, -112], "900 K": [-742, -543, -347, -172]}}, "conductivity_over_relaxation_time_1e18_per_ohm_m_s": {"300 K": [0.014, 0.14, 1.3, 11], "600 K": [0.012, 0.12, 1.2, 10], "900 K": [0.01, 0.1, 1.0, 8.9]}, "conductivity_over_relaxation_time_by_axis_1e18_per_ohm_m_s": {"a": {"300 K": [0.029, 0.29, 2.9, 26], "600 K": [0.026, 0.26, 2.6, 24], "900 K": [0.023, 0.23, 2.3, 21]}, "b": {"300 K": [null, null, null, null], "600 K": [null, null, null, null], "900 K": [0.00019, 0.0019, 0.02, 0.25]}, "c": {"300 K": [0.011, 0.11, 1.1, 7.5], "600 K": [0.0086, 0.086, 0.84, 6.4], "900 K": [0.007, 0.07, 0.69, 5.9]}}, "fermi_level_above_the_conduction_band_bottom_eV": {"300 K": [-0.13, -0.07, -0.01, 0.12], "600 K": [-0.31, -0.19, -0.07, 0.1], "900 K": [-0.51, -0.33, -0.15, 0.06]}, "conductivity_mass_in_electron_masses": {"300 K": [2.1, 2.1, 2.1, 2.5], "600 K": [2.4, 2.4, 2.4, 2.8], "900 K": [2.8, 2.8, 2.8, 3.2]}, "seebeck_mass_in_electron_masses": {"300 K": [2.6, 2.6, 2.5, 2.2], "600 K": [2.4, 2.4, 2.4, 2.3], "900 K": [2.3, 2.3, 2.3, 2.3]}, "highest_power_factor_over_relaxation_time_1e10_W_per_m_K2_s": {"300 K": 7.3, "600 K": 16, "900 K": 23}, "doping_at_that_power_factor_per_cm3": {"300 K": 2e+20, "600 K": 6e+20, "900 K": 9e+20}, "seebeck_coefficient_at_that_power_factor_microvolt_per_K": {"300 K": -160, "600 K": -157, "900 K": -168}, "gap_of_these_bands_eV": 3.43}, "structure": {"cell": {"a": 4.707, "b": 17.119, "c": 5.059}, "sites": [["Zn", "4c", 0, 0.1022, 0.25], ["Ta", "4c", 0, 0.444, 0.25], ["Ta", "4c", 0, 0.7802, 0.25], ["O", "8d", 0.2187, 0.4646, 0.5719], ["O", "8d", 0.2299, 0.1286, 0.5987], ["O", "8d", 0.239, 0.2106, 0.0738]], "relaxed_in": "r²SCAN", "starting_structure": "a measured one from the Crystallography Open Database"}, "ground_state": {"method": "r²SCAN", "program": "dft", "energy_above_hull_meV_per_atom": 0, "magnetic_order": "none"}, "notes_on_the_results": {"notes": ["The bands have a gap of 3.43 eV, against a gap of 3.53 eV without spin–orbit coupling.", "The sums count the calculated bands' states within 1.2 eV of the band edges, with BoltzTraP2's limit on the Fermi function's argument (fd._FD_XMAX) set to 60. For the second set, our script finds the mean squared velocity at each energy in bins of 0.005 meV, on up to eight randomly shifted k-meshes.", "BoltzTraP2 interpolated the bands from 414 k-points that symmetry leaves distinct, and misses further points near the edges by about 2 meV. The crystal's lattice planes lie up to 17.1 Å apart, so each k-point near a band edge was put on a line of 16 across the zone, at right angles to those planes. As a check, the sums were repeated with lines of half as many, and with a Fourier series that is smoother from one line to the next, each time with other random shifts. That changes the given tables of Seebeck coefficients and conductivities by 5% or less, with a coefficient's size taken as at least 86 μV/K and at most 500. Any that it changes by over 5%, or doesn't give, is null, as is an axis's coefficient wherever its conductivity is. So is any mass or power factor that rests on one, or itself changes by over 10%, or whose best doping isn't settled.", "The values without an axis are for grains of all orientations side by side. It can conduct under 5% as well along b as it does at best, so the coefficient there is of little use."]}, "run_times": {"this_property": ["r²SCAN+SOC single point with band energies, 6 runs (36 atoms, 24 k-points): from 38 s (bands at 32 k-points) to 4.0 min (bands at 103 k-points) on 16 vCPUs, summing to 9.7 min.", "BoltzTraP2, band interpolation and Boltzmann transport, 3 runs (36 atoms, 28 bands): from 24 s (226 irreducible k-points) to 67 s (414 irreducible k-points) on 4 vCPUs (AMD EPYC), summing to 2.6 min.", "Together these used 2.8 vCPU-hours."]}}